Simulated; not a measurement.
{"formula": "Rh2O3", "space_group": "Pbca", "property": "electric field gradients and quadrupole couplings", "method": {"name": "r²SCAN", "program": "dft", "known_error": "In our tests on 74 crystals, 83 quadrupole couplings of various elements lay typically 10% from the measured ones, and within 25% four times in five, though small ones can be far off."}, "notes": ["The gradients are for atoms at rest. Vzz is the tensor's principal value of largest size. A coupling is the size of eQVzz/h, for the isotope's tabulated quadrupole moment Q (Stone, IAEA, INDC(NDS)-0833, 2021). A site's number counts its element's sites in the structure's order."], "caution": "The crystal's structure or ground state is in some doubt; see the notes after the results.", "values": {"sites": {"Rh1": {"Vzz_1e21_V_per_m2": -1.79, "asymmetry": 0.64}, "Rh2": {"Vzz_1e21_V_per_m2": 1.72, "asymmetry": 0.79}, "O1": {"Vzz_1e21_V_per_m2": -4.0, "asymmetry": 0.08, "Vzz_axis": "at 83° to its shortest bond (to Rh)", "isotope": "17O", "quadrupole_coupling_size_MHz": 2.48, "highest_NQR_line_MHz": 0.742}, "O2": {"Vzz_1e21_V_per_m2": -5.69, "asymmetry": 0.2, "Vzz_axis": "at 63° to its shortest bond (to Rh)", "isotope": "17O", "quadrupole_coupling_size_MHz": 3.52, "highest_NQR_line_MHz": 1.05}, "O3": {"Vzz_1e21_V_per_m2": -5.74, "asymmetry": 0.35, "Vzz_axis": "at 75° to its shortest bond (to Rh)", "isotope": "17O", "quadrupole_coupling_size_MHz": 3.55, "highest_NQR_line_MHz": 1.04}}}, "structure": {"cell": {"a": 5.159, "b": 5.452, "c": 14.738}, "sites": [["Rh", "8c", 0.0008, 0.1795, 0.0758], ["Rh", "8c", 0.0008, 0.25, 0.8217], ["O", "8c", 0.1431, 0.1108, 0.2028], ["O", "8c", 0.1509, 0.6589, 0.5522], ["O", "8c", 0.1993, 0.533, 0.8756]], "relaxed_in": "r²SCAN", "starting_structure": "a calculated one from the Materials Project"}, "ground_state": {"method": "r²SCAN", "program": "dft", "energy_above_hull_meV_per_atom": 0, "magnetic_order": "none"}, "notes_on_the_results": {"notes": ["By Löwdin's projections, O1's p orbital along the axis of Vzz holds 1.68 electrons, and the two across it 1.59 each on average; O2's p orbital along the axis of Vzz holds 1.71 electrons, and the two across it 1.59 each on average; O3's p orbital along the axis of Vzz holds 1.71 electrons, and the two across it 1.58 each on average. These counts move charge from anions to cations, so they compare only between sites with like neighbours, and to about 0.03 electron. In our tests an imbalance of under 0.2 electron followed the gradient poorly.", "The remaining notes are on the crystal's structure and ground state.", "In our tests on compounds of Rh, Ir, Pd, Pt or Au with oxygen or a halogen, so narrow a gap in r²SCAN was typically 45 to 65% narrower than HSE06's, which may itself be too wide."]}, "run_times": {"this_property": ["r²SCAN single point with electric field gradients (40 atoms, 100 k-points): 14 s on 16 vCPUs (AMD EPYC).", "r²SCAN single point (40 atoms, 100 k-points): 29 s on 16 vCPUs (AMD EPYC).", "Together these used 11 vCPU-minutes."]}}